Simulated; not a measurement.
{"fragment": "W(CH2)", "formula": "WCH2", "face": "W(110)", "about": "Part of a network of reactions for the thermal atomic layer deposition of W on itself. The slab was cut from the crystal at rev-vdW-DF2's lattice (a = 3.172 Å), and is 6.7 Å thick, with its lowest 50% of atoms held. In rev-vdW-DF2's tests of this slab with Cl, CO and an adatom, a finer k-mesh than the energies' moved an energy of adsorption by up to 0.04 eV (2.1%), a wider cell (where the site was the same) by 0.010 eV (0.5%), and more held layers by 0.02 eV (0.8%), where the percentages are of those energies' mean size.", "method": "Plane-wave PAW DFT. rev-vdW-DF2 made the structures and vibrations, from starts that learned potentials proposed, and r²SCAN+rVV10, optB88-vdW and RPBE are single points on those structures. optB88-vdW is close kin to rev-vdW-DF2, so their agreement shows little, and RPBE has no dispersion, so it binds large fragments too weakly. A star marks what is adsorbed. Each fragment is alone in its cell on a clean face, where a film that grows is crowded and rough. Energies are electronic, with no zero-point energy unless they say so. The slab is W64, with its lowest 32 atoms held, in a cell of 1.14 nm² by 22.5 Å, with a dipole correction. Its k-mesh is 3×3 for structures and 3×3 for energies, which are extrapolated from a Gaussian smearing of 0.2 eV. Each energy had a search for lower electronic states. rev-vdW-DF2's also tested for a magnet, and the other methods have spin only where it found one. Free molecules and solids were relaxed in rev-vdW-DF2 too, in cells and meshes of their own, and each method has one cutoff for them and the slab. Atoms count as bonded within 1.22 times the sum of their covalent radii plus 0.1 Å, and hollows of different stacking aren't told apart. Wavenumbers are with the slab held still, so by the reduced mass the stretch of a bond to one of its atoms is too low, by up to about half where that atom is much the lighter.", "search": "The learned potential PET-MAD relaxed 40 starts, which were made by docking it at random sites. It then tried 16 changes to the lowest. Another learned potential relaxed 96 more starts. DFT relaxed 5 of the proposed structures.", "known_errors": ["Against 9 binding energies of H, O and small molecules on Ru, Rh and Ir, derived from measurements, the mean absolute error was 0.33 eV (29% of the mean size) in rev-vdW-DF2, 0.49 (43%) in r²SCAN+rVV10, 0.33 (29%) in optB88-vdW and 0.29 (25%) in RPBE. In rev-vdW-DF2, all of them were too strong. RPBE's error is mostly that of NH₃ and two alkanes, which it binds too weakly or not at all. In rev-vdW-DF2, 7 differences between them of over 0.2 eV (0.61 on average) were 25% off, and 100% had the right sign. So rev-vdW-DF2 missed our pass mark (0.2 eV and 25%, with differences under 50% off and 85% right in sign). Trends between faces are barely tested. No measured case had a halogen, a precursor or a large ligand, or was on Mo or a compound.", "In all 26 whole reactions that were checked against tabulated enthalpies (of metal halides, carbonyls and RuO₄), all four methods put the way from the gaseous precursor to the film too far uphill, by a mean 1.6 to 1.9 eV a molecule (47% to 57% of the mean size). Their spread doesn't show this error, and how it's shared among the steps is unknown.", "A random 75 early fragments were searched again, about three times as hard and from another seed. In rev-vdW-DF2 that found a state over 0.1 eV lower (3% of a mean formation energy) in 6 of them, by at most 0.8 eV. The larger ones among them had had about 50 to 65 starts on PET-MAD, where later ones have 112."], "first_starts_that_became_something_else_on_PET-MAD": {"W(CH)* + H*": 3, "W* + CH2*": 3}, "formation_energy_eV": {"reaction": "W(solid) + CH4(g) → W(CH2)* + H2(g)", "rev-vdW-DF2": 1.73, "r²SCAN+rVV10": 1.74, "optB88-vdW": 1.76, "RPBE": 2.14, "range": "0.41 eV, 22% of their mean size (0.03 eV without RPBE)", "signs": "agree"}, "in_rev-vdW-DF2": {"bonded": "W to 4 W; C to 3 W; H to 1 W", "bonds_to_the_slab_Å": {"W1–W(s)": [2.46, 2.5, 2.66, 3.1], "C2–W(s)": [2.23, 2.36, 2.37], "H4–W(s)": [2.04]}, "own_bonds_Å": {"W1–C2": 2.31, "C2–H3": 1.11, "C2–H4": 1.17}, "bader_charge_e": -0.76, "bader_charges_e": {"W1": 0.09, "C2": -0.89, "H3": 0.07, "H4": -0.04}, "work_function_eV": {"clean": 5.02, "with_it": 4.44}, "d_band_centre_of_the_bonded_atoms_when_clean_eV": 0.0, "largest_move_of_a_slab_atom_Å": 0.11, "wavenumbers_cm-1": "71 112 168 245 294 342 488 560 642 1413 2274 2922", "poses_and_their_eV_above_it_on_the_structures_mesh": [["W to 4 W; C to 3 W; H to 1 W", 0.0], ["W to 4 W; C to 1 W", 0.12]], "structure_Å": "W1 0.00 0.00 1.87; C2 0.53 -2.24 1.64; H3 0.15 -2.84 2.49; H4 1.65 -2.13 1.94; W(s) -0.73 -1.42 0.00; W(s) -1.60 1.18 0.11; W(s) 2.10 -1.42 0.08; W(s) 1.18 1.19 0.01; W(s) 0.25 -3.98 0.07"}, "run_times": ["a search for a fragment's poses with the learned potential PET-MAD (68 atoms): 193 s on 16 vCPUs (Intel Xeon).", "relaxations with a learned potential, and not DFT (68 atoms): 11 s on one shared H100.", "rev-vdW-DF2 relaxation of a slab, 6 runs (64 to 68 atoms): 78 to 1,325 s each on 16 vCPUs (AMD EPYC, Intel Xeon).", "rev-vdW-DF2 single point on a slab, with a search for lower electronic states, 3 runs (64 to 68 atoms): 35 to 646 s each on 16 vCPUs (AMD EPYC, Intel Xeon).", "r²SCAN+rVV10 single point on a slab, with a search for lower electronic states, 2 runs (64 to 68 atoms): 161 to 196 s each on 16 vCPUs (AMD EPYC, Intel Xeon).", "optB88-vdW single point on a slab, with a search for lower electronic states, 2 runs (64 to 68 atoms): 60 to 75 s each on 16 vCPUs (AMD EPYC).", "RPBE single point on a slab, with a search for lower electronic states, 2 runs (64 to 68 atoms): 36 to 74 s each on 16 vCPUs (AMD EPYC, Intel Xeon).", "rev-vdW-DF2 force constants of an adsorbate by finite differences in the DFT code (68 atoms): 647 s on 16 vCPUs (AMD EPYC)."]}